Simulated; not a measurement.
{"formula": "Ba3NiO4", "space_group": "R-3", "property": "shifts of the vibrations at Γ with pressure", "method": {"name": "harmonic modes at Γ, from force constants by displacements in r²SCAN+U, in cells with 2% less and more volume, with the shape and atoms relaxed, in the same magnetic order", "program": "The DFT code, with our own scripts for the modes and their slopes", "known_error": "We haven't tested a magnet's slopes against measurement, but in 14 insulators without moments, half of 62 measured slopes, all under 10 cm⁻¹ per GPa, were met within 0.4."}, "notes": ["A Grüneisen parameter is −d ln ν/d ln V, and a slope is that times the frequency over the bulk modulus, both at zero pressure and 0 K.", "In our tests, two codes' Grüneisen parameters differed by up to 0.15 for lines above 170 cm⁻¹, and mostly by up to 0.4 for those from 90 to 150, and none under 90 was compared. For a line near 90 cm⁻¹ that pressure softens fast, they were −5.9 and −4.4.", "Polar modes are taken at their transverse frequencies.", "The remaining notes are on the crystal's structure and ground state.", "In our tests on oxides of divalent Mn or Ni, the gap in r²SCAN with a U was mostly too narrow, by up to 1.8 eV.", "r²SCAN+U can choose the wrong magnetic order, or give one to a crystal that really has none."], "values": {"highest_mode_slope_cm-1_per_GPa": 4.8, "highest_mode_gruneisen_parameter": 0.63, "least_gruneisen_parameter_of_modes_from_50_cm-1": -0.1, "modes": [{"frequency_cm-1": 61, "symmetry": "Eg", "allowed_in": "Raman", "gruneisen_parameter": 3.7, "slope_cm-1_per_GPa": 3.0, "kinetic_energy_and_motion": "Ba 98%"}, {"frequency_cm-1": 69, "symmetry": "Eu", "allowed_in": "infrared", "gruneisen_parameter": 2.4, "slope_cm-1_per_GPa": 2.1, "kinetic_energy_and_motion": "Ba 99%"}, {"frequency_cm-1": 72, "symmetry": "Eg", "allowed_in": "Raman", "gruneisen_parameter": 2.3, "slope_cm-1_per_GPa": 2.2, "kinetic_energy_and_motion": "Ba 100%"}, {"frequency_cm-1": 86, "symmetry": "Au", "allowed_in": "infrared", "gruneisen_parameter": 3.9, "slope_cm-1_per_GPa": 4.4, "kinetic_energy_and_motion": "Ba 60%, Ni 26%"}, {"frequency_cm-1": 88, "symmetry": "Ag", "allowed_in": "Raman", "gruneisen_parameter": 1.9, "slope_cm-1_per_GPa": 2.2, "kinetic_energy_and_motion": "Ba 96%"}, {"frequency_cm-1": 96, "symmetry": "Ag", "allowed_in": "Raman", "gruneisen_parameter": -0.1, "slope_cm-1_per_GPa": -0.2, "kinetic_energy_and_motion": "Ba 71%, Ni 25%"}, {"frequency_cm-1": 101, "symmetry": "Au", "allowed_in": "infrared", "gruneisen_parameter": 3.8, "slope_cm-1_per_GPa": 5.0, "kinetic_energy_and_motion": "Ba 54%, O 25%, Ni 20%"}, {"frequency_cm-1": 105, "symmetry": "Eg", "allowed_in": "Raman", "gruneisen_parameter": 0.3, "slope_cm-1_per_GPa": 0.5, "kinetic_energy_and_motion": "Ba 56%, Ni 34%"}, {"frequency_cm-1": 114, "symmetry": "Au", "allowed_in": "infrared", "gruneisen_parameter": 1.8, "slope_cm-1_per_GPa": 2.7, "kinetic_energy_and_motion": "Ba 97%"}, {"frequency_cm-1": 121, "symmetry": "Ag", "allowed_in": "Raman", "gruneisen_parameter": 3.3, "slope_cm-1_per_GPa": 5.3, "kinetic_energy_and_motion": "Ni 52%, Ba 32%, O 16%; shifts NiO₃ groups"}, {"frequency_cm-1": 124, "symmetry": "Eu", "allowed_in": "infrared", "gruneisen_parameter": 2.0, "slope_cm-1_per_GPa": 3.2, "kinetic_energy_and_motion": "Ba 70%, O 17%"}, {"frequency_cm-1": 138, "symmetry": "Eu", "allowed_in": "infrared", "gruneisen_parameter": 3.0, "slope_cm-1_per_GPa": 5.4, "kinetic_energy_and_motion": "O 74%, Ba 17%"}, {"frequency_cm-1": 157, "symmetry": "Au", "allowed_in": "infrared", "gruneisen_parameter": 1.8, "slope_cm-1_per_GPa": 3.7, "kinetic_energy_and_motion": "O 89%"}, {"frequency_cm-1": 162, "symmetry": "Eg", "allowed_in": "Raman", "gruneisen_parameter": 2.1, "slope_cm-1_per_GPa": 4.6, "kinetic_energy_and_motion": "Ba 44%, Ni 32%, O 24%"}, {"frequency_cm-1": 163, "symmetry": "Ag", "allowed_in": "Raman", "gruneisen_parameter": 1.9, "slope_cm-1_per_GPa": 4.0, "kinetic_energy_and_motion": "Ba 93%"}, {"frequency_cm-1": 168, "symmetry": "Eu", "allowed_in": "infrared", "gruneisen_parameter": 2.2, "slope_cm-1_per_GPa": 4.9, "kinetic_energy_and_motion": "O 36%, Ba 36%, Ni 28%"}, {"frequency_cm-1": 182, "symmetry": "Au", "allowed_in": "infrared", "gruneisen_parameter": 0.98, "slope_cm-1_per_GPa": 2.4, "kinetic_energy_and_motion": "O 82%, Ni 18%; turns NiO₃ groups"}, {"frequency_cm-1": 208, "symmetry": "Eu", "allowed_in": "infrared", "gruneisen_parameter": 2.24, "slope_cm-1_per_GPa": 6.1, "kinetic_energy_and_motion": "O 87%"}, {"frequency_cm-1": 216, "symmetry": "Ag", "allowed_in": "Raman", "gruneisen_parameter": 1.42, "slope_cm-1_per_GPa": 4.0, "kinetic_energy_and_motion": "O 91%; turns NiO₃ groups"}, {"frequency_cm-1": 217, "symmetry": "Eg", "allowed_in": "Raman", "gruneisen_parameter": 2.65, "slope_cm-1_per_GPa": 7.6, "kinetic_energy_and_motion": "O 97%; turns NiO₃ groups"}, {"frequency_cm-1": 222, "symmetry": "Eu", "allowed_in": "infrared", "gruneisen_parameter": 1.94, "slope_cm-1_per_GPa": 5.7, "kinetic_energy_and_motion": "O 97%"}, {"frequency_cm-1": 236, "symmetry": "Au", "allowed_in": "infrared", "gruneisen_parameter": 1.26, "slope_cm-1_per_GPa": 3.9, "kinetic_energy_and_motion": "O 77%, Ni 22%; bends NiO₃ groups"}, {"frequency_cm-1": 255, "symmetry": "Au", "allowed_in": "infrared", "gruneisen_parameter": 1.08, "slope_cm-1_per_GPa": 3.6, "kinetic_energy_and_motion": "O 100%"}, {"frequency_cm-1": 262, "symmetry": "Ag", "allowed_in": "Raman", "gruneisen_parameter": 0.68, "slope_cm-1_per_GPa": 2.3, "kinetic_energy_and_motion": "O 82%, Ni 17%; bends NiO₃ groups"}, {"frequency_cm-1": 277, "symmetry": "Eg", "allowed_in": "Raman", "gruneisen_parameter": 0.74, "slope_cm-1_per_GPa": 2.7, "kinetic_energy_and_motion": "O 90%; bends NiO₃ groups"}, {"frequency_cm-1": 356, "symmetry": "Eu", "allowed_in": "infrared", "gruneisen_parameter": 1.29, "slope_cm-1_per_GPa": 6.1, "kinetic_energy_and_motion": "O 95%"}, {"frequency_cm-1": 547, "symmetry": "Eg", "allowed_in": "Raman", "gruneisen_parameter": 0.79, "slope_cm-1_per_GPa": 5.7, "kinetic_energy_and_motion": "O 77%, Ni 23%; stretches Ni–O antisymmetrically"}, {"frequency_cm-1": 557, "symmetry": "Eu", "allowed_in": "infrared", "gruneisen_parameter": 0.81, "slope_cm-1_per_GPa": 5.9, "kinetic_energy_and_motion": "O 80%, Ni 20%; stretches Ni–O antisymmetrically"}, {"frequency_cm-1": 568, "symmetry": "Ag", "allowed_in": "Raman", "gruneisen_parameter": 0.64, "slope_cm-1_per_GPa": 4.8, "kinetic_energy_and_motion": "O 100%; stretches Ni–O symmetrically"}, {"frequency_cm-1": 581, "symmetry": "Au", "allowed_in": "infrared", "gruneisen_parameter": 0.63, "slope_cm-1_per_GPa": 4.8, "kinetic_energy_and_motion": "O 100%; stretches Ni–O symmetrically"}], "bulk_modulus_GPa": 76, "percent_change_of_axes_for_1_percent_of_volume": {"a": 0.26, "c": 0.49}}, "structure": {"cell": {"a": 7.86, "c": 16.626}, "sites": [["Ba", "18f", 0.0028, 0.4162, 0.2515], ["Ni", "6c", 0, 0, 0.2416], ["O", "3a", 0, 0, 0], ["O", "3b", 0, 0, 0.5], ["O", "18f", 0.0011, 0.7665, 0.2512]], "relaxed_in": "r²SCAN+U (U = 2.4 eV on Ni)", "starting_structure": "a calculated one from the Materials Project"}, "ground_state": {"method": "r²SCAN+U", "program": "dft", "energy_above_hull_meV_per_atom": 30, "magnetic_order": "antiferromagnetic"}, "notes_on_the_results": {"notes": ["A separate calculation of its harmonic spectrum, by frozen waves, found no imaginary mode at its own wavevectors.", "The remaining notes are on the crystal's structure and ground state.", "The crystal's relaxation began in space group R-3c with 16 atoms in the primitive cell, and didn't keep that symmetry."]}, "run_times": {"this_property": ["r²SCAN+U relaxation in a fixed cell, 5 runs (32 atoms, 81 k-points, spin-polarised): from 53 s (1 step) to 3.2 min (6 steps) on 16 vCPUs (AMD EPYC), summing to 10 min.", "r²SCAN+U finite-difference Γ-point phonons with their ground state, 3 runs (32 atoms, 32 k-points, spin-polarised): 71 to 78 min each on 16 vCPUs (AMD EPYC), summing to 3.7 h.", "Together these used 62 vCPU-hours."]}}